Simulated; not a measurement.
{"formula": "Ni3Zn", "space_group": "C2/m", "property": "optical response and colour of a metal", "method": {"name": "r²SCAN", "program": "dft", "known_error": "In our tests on 21 metals, its reflectance near 633 nm missed the measured one by 4 percentage points in the median, but by 19 to 28 in copper, TiN and AuAl₂, and in an earlier test by 38 in VN."}, "notes": ["The spectrum is that of independent particles, without local fields or spin–orbit coupling. The free electrons' damping isn't calculated, but taken as 0.1 eV. The transitions between bands are smeared by 0.1 eV, and their lifetimes, which would smooth peaks and dips, are left out.", "A reflectance is a flat surface's at normal incidence, and the colour is that of its mirror reflection in daylight. They and ε are means over polarisations. The film is free-standing and has that mean ε, and the sunlight is AM1.5G. The sphere is far smaller than the wavelength, and a value for a range is a mean over photon energy.", "These are the figures of the magnetic order that is given, and can change much with that order. The plasma energy and colour can be far off if the moments are false.", "The lowest plasmon is taken as the first energy at which ε₁ rises through zero with an ε₂ under 2, or under 5 if that zero is sharp. The strongest peak of energy loss can lie far higher. Over 8 eV ε₁ often grazes zero, so the plasmon can be many eV wide, and another zero could have counted. Its energy hasn't been tested against measurement.", "The remaining notes are on the crystal's structure and ground state.", "r²SCAN can give a metal moments that are too large, or that the real one lacks, and can choose the wrong order."], "structure": {"cell": {"a": 8.268, "b": 2.521, "c": 4.298, "beta": 100.46}, "sites": [["Ni", "2a", 0, 0, 0], ["Ni", "4i", 0.2512, 0, 0.7573], ["Zn", "2d", 0, 0.5, 0.5]], "relaxed_in": "r²SCAN", "starting_structure": "a calculated one from the Alexandria database"}, "values": {"unscreened_plasma_energy_of_free_electrons_eV": 5.8, "least_unscreened_plasma_energy_over_polarisations_eV": 5.55, "polarisation_of_plasmon_and_onset": "none, as they are those of the mean ε", "lowest_plasmon_eV": 11.18, "interband_onset_eV": null, "reflectance_percent": {"450 nm": 58, "550 nm": 63, "633 nm": 66, "650 nm": 67}, "permittivity_at_633_nm": {"ε1": -11, "ε2": 19}, "interband_ε2": {"0.5 eV": 66, "0.75 eV": 43, "1 eV": 38, "1.25 eV": 28, "1.5 eV": 24, "2 eV": 18, "3 eV": 9.8, "5 eV": 9.4}, "plasmonic_quality_−ε1/ε2_at_633_nm": 0.59, "colour_CIELAB": {"L*": 84, "a*": 0, "b*": 5, "C*": 5}, "sunlight_absorbed_by_an_opaque_piece_percent": 31, "daylight_through_a_10_nm_film_percent": 25, "width_of_hyperbolic_range_eV": 0.0, "absorption_of_a_small_sphere_in_water_um2_per_um3": {"400 to 700 nm": 19, "700 to 1350 nm": 4.2}, "mean_interband_ε2_from_800_to_2500_nm": 37}, "ground_state": {"method": "r²SCAN", "program": "dft", "energy_above_hull_meV_per_atom": 37, "magnetic_order": "ferromagnetic"}, "notes_on_the_results": {"notes": ["The free electrons' plasma energy is 5.80 eV (6.1 along b, 5.7 at 4° from c and 5.5 nearly perpendicular to the bc plane). The mean ε₁ first rises through zero at 4.29 eV, but with an ε₂ of 6.3 that is too damped to count as a plasmon. The lowest zero that is sharp, or has little loss, is the plasmon at 11.18 eV.", "Up to 8 eV, the mean ε₂ of the transitions between bands has a local peak of 9.4 at 5.1 eV. It is already over 1 at 0.3 eV, the lowest energy that is looked at, so no onset is given. A clear window, in which it stays under 1 just above the plasmon, is looked for only where the plasmon lies under 5 eV.", "Between 0.5 and 5 eV, a small sphere of it in water absorbs with its most prominent peak at 4.05 eV, where its cross-section for each volume is 58 μm² per μm³ and ε is −1.8 + 6.0i for the polarisation that absorbs most. The sphere's plasmon needs ε₁ near −3.5 and a small ε₂.", "From 4.06 eV to 4.52 eV, ε₁ is negative for one polarisation and positive for another, and that is the widest of several such stretches. But to count as hyperbolic it has to be larger in size than ε₂ in both, and no such range is 0.05 eV wide. Within that stretch it comes nearest at 4.23 eV, where ε is −0.84 + 6.6i at 43° from c and 0.75 + 5.9i along b.", "The remaining notes are on the crystal's structure and ground state.", "Another structure of this formula, one from the Materials Project in space group I4/mmm, lies 17 meV per atom below the crystal."]}, "run_times": {"this_property": ["r²SCAN single point with independent-particle optics (4 atoms, 5,120 k-points, 67 bands, k·p interpolation between the k-points, spin-polarised): 5.1 min on 16 vCPUs (Intel Xeon)."]}}